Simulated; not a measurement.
{"formula": "HfZrSi4", "space_group": "Amm2", "property": "orbital make-up of the electronic states", "method": {"name": "r²SCAN, with Löwdin's projections of the states", "program": "our DFT code", "known_error": "In our tests on 61 crystals, our DFT code and VASP agreed within 0.05 eV on a centre and 1 point on a share nine times in ten, but another choice of orbitals often changes a share by 10 to 60% of itself, and typically moves a centre by 0.1 eV, or by 0.3 for an early metal's d and 0.7 for a metal's p."}, "notes": ["Our DFT code projects the states on free atoms' orbitals, made orthogonal by Löwdin's method, and our own script averages over energy, so counts and shares are approximate.", "A shell's centre is the mean energy of the middle 80% of its filled states, over all its element's atoms, and its marks are the means around their 10% and 90% points. Its count includes its share of the bonds, so a formally empty shell has one too.", "Energies are from the Fermi level, and states are counted down to −17 eV. A shell may have gaps between its marks, so its centre is a mean and needn't be a level. Weight in a distant band can pull a mark far out, and the centre too.", "Densities of states are of both spins, and are converged to about 5%, except beside narrow peaks and in dips. Those at the Fermi level are averaged over about 0.1 eV, so beside a steep edge they take in its tail.", "The rest of the states lies in shells that aren't named, such as most elements' outer s, or in no orbital, as between the atoms. Most metals' empty p shells aren't projected on, so their neighbours' counts and shares take in part of that weight.", "These states are calculated without spin–orbit coupling, which would split Hf 5d."], "structure": {"cell": {"a": 3.654, "b": 3.671, "c": 14.731}, "sites": [["Hf", "2a", 0, 0, 0], ["Zr", "2b", 0.5, 0, 0.2117], ["Si", "2a", 0, 0, 0.3573], ["Si", "2a", 0, 0, 0.6562], ["Si", "2b", 0.5, 0, 0.5515], ["Si", "2b", 0.5, 0, 0.8568]], "relaxed_in": "r²SCAN", "starting_structure": "a calculated one from the Open Quantum Materials Database"}, "values": {"filled_shells": {"Hf 5d": {"electrons_per_atom": 3.4, "centre_eV": -3.45, "lower_mark_eV": -8.4, "upper_mark_eV": -1.1}, "Zr 4d": {"electrons_per_atom": 3.4, "centre_eV": -3.16, "lower_mark_eV": -7.6, "upper_mark_eV": -1.0}, "Si 3p": {"electrons_per_atom": 2.8, "centre_eV": -4.26, "lower_mark_eV": -9.0, "upper_mark_eV": -1.8}}, "states_at_the_fermi_level_per_eV_per_atom": 0.21, "mean_states_per_eV_per_atom_in_ranges_from_the_fermi_level": {"−1.5 to 0 eV": 0.21, "−0.3 to 0 eV": 0.15, "0 to 0.3 eV": 0.35, "0 to 1.5 eV": 0.42}, "shares_at_the_fermi_level_percent": {"Si 3p": 31, "Zr 4d": 30, "Hf 5d": 27, "the rest": 11}, "states_at_the_fermi_level_per_eV_per_atom_of_its_element": {"Hf 5d": 0.35, "Zr 4d": 0.39, "Si 3p": 0.1}}, "ground_state": {"method": "r²SCAN", "program": "our DFT code", "energy_above_hull_meV_per_atom": 4, "magnetic_order": "none"}, "notes_on_the_results": {"notes": ["Within 1.5 eV of the Fermi level the density of states, per eV and atom and averaged over about 0.1 eV, is highest (0.53) at the upper end of that range. Within 1.5 eV of the Fermi level it is lowest (0.10) at −0.35 eV."]}, "run_times": {"this_property": ["Our DFT code, r²SCAN single point with density of states (6 atoms, 10×10×10 k-mesh, 18×18×18 k-mesh for the density of states): 38 s on 16 vCPUs (AMD EPYC)."]}}